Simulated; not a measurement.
{"formula": "Cs2ThF6", "space_group": "Immm", "property": "effective masses", "method": {"name": "r²SCAN without spin–orbit coupling or phonons, as the bare bands' conductivity masses, averaged over each edge's carriers at 300 K", "program": "The DFT code and BoltzTraP2 26.3.1"}, "notes": ["A carrier's mass is the harmonic mean over directions.", "The distance to the next band is the least at one k-point, among the states within 0.1 eV of the edge.", "A density-of-states mass gives the effective density of states at 300 K, and can lie under the conductivity mass where a band isn't parabolic.", "Values are capped at 50 mₑ. A heavier mass is only rough, and the interpolation's noise can make it far too light.", "In reality an actinide's 5f bands are much changed by spin–orbit coupling and by correlation, which are left out, so the figures for any edge that is made of them are only a rough guide.", "Coordinates of k are in the reciprocal axes of the conventional cell.", "The remaining notes are on the crystal's structure and ground state.", "The gap of a halide in r²SCAN is typically 25 to 35% too narrow, by our tests.", "With spin–orbit coupling a gap in r²SCAN is usually too narrow, so it needn't be nearer the real one than the gap without."], "caution": "Some of these results are doubtful; see the notes after them.", "structure": {"cell": {"a": 4.213, "b": 6.904, "c": 13.475}, "sites": [["Cs", "4i", 0, 0, 0.3332], ["Th", "2a", 0, 0, 0], ["F", "4h", 0, 0.3194, 0.5], ["F", "8l", 0, 0.2028, 0.1324]], "relaxed_in": "r²SCAN", "starting_structure": "a calculated one, made by putting other elements into a structure from the Materials Project or the Crystallography Open Database and relaxing it with the learned potential PET-OMat"}, "values": {"electron_mass_mₑ": 2.4, "electron_masses_by_direction_mₑ": {"along a": 1.6, "along c": 3.1, "along b": 3.8}, "electron_density_of_states_mass_mₑ": 1.8, "effective_density_of_conduction_states_at_300_K_per_cm3": 6.1e+19, "conduction_bottom_at": "Γ", "distance_to_the_next_conduction_band_eV": 0.22, "hole_mass_mₑ": 7.8, "hole_masses_by_direction_mₑ": {"along a": 3.7, "along b": 9.6, "along c": "over 50"}, "hole_density_of_states_mass_mₑ": 12, "effective_density_of_valence_states_at_300_K_per_cm3": 1e+21, "valence_top_at": "zone-boundary point k = (0.5, 0, 0.5)", "distance_to_the_next_valence_band_eV": 0.01}, "ground_state": {"method": "r²SCAN", "program": "dft", "energy_above_hull_meV_per_atom": 18, "magnetic_order": "none"}, "notes_on_the_results": {"notes": ["Holes, whose edge lies at the zone-boundary point k = (0.5, 0, 0.5): 3.70 mₑ along a, 9.55 along b and 120 along c, with a harmonic mean of 7.83. Their density-of-states mass, with all bands and valleys, is 11.7 mₑ. At the edge's own wavevector, the next band lies 0.04 eV lower. Among the states within 0.1 eV of the edge, that vertical distance falls to about 0.01 eV.", "The remaining notes are on the crystal's structure and ground state.", "The crystal lies 18 meV per atom above another structure of this formula, one built by analogy with a form of Rb₂ThF₆, in space group P-62m."], "on_the_method": {"known_error": "We have no test on bands as narrow as its holes', whose masses depend strongly on the functional, and whose real carriers often hop as small polarons."}}, "run_times": {"this_property": ["r²SCAN single point with band energies, 3 runs (9 atoms, 48 k-points): from 6 s (bands at 1 k-point) to 12 s (bands at 58 k-points) on 4 vCPUs (AMD EPYC), summing to 27 s.", "r²SCAN single point with band energies, 3 runs (9 atoms, 48 k-points): from 8 s (bands at 320 k-points) to 11 s (bands at 213 k-points) on 16 vCPUs (AMD EPYC), summing to 28 s.", "BoltzTraP2, band interpolation and Boltzmann transport (9 atoms, 11 bands, 302 irreducible k-points): 8 s on 4 vCPUs (Intel Xeon).", "Together these used 9.8 vCPU-minutes."]}}